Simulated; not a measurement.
{"formula": "Fe3Al", "space_group": "Fm-3m", "property": "pair of antisites", "of": {"defect": "Al and Fe on each other's sites", "charge": 0}, "method": {"name": "r²SCAN supercell, relaxed in a fixed cell", "program": "dft", "known_error": "It wasn't checked against measurement; in seven tests a larger cell changed it by up to 0.34 eV, and may change it by more where the two atoms aren't neighbours or leave their sites."}, "notes": ["Those differ slightly, which adds to the error of any difference between the runs, and can by itself fail a check.", "Two nearby atoms of unlike elements, from among Al and Fe, were exchanged in a ferromagnetic supercell of 64 atoms that repeats every 10.0 Å, and all atoms were relaxed in the fixed cell.", "An element's sites are numbered in the order in which the structure lists them.", "The remaining notes are on the crystal's structure and ground state.", "A real form can lie above another if it is made at high pressure or temperature. DFT can also misrank two forms, as r²SCAN puts rutile above anatase, and hcp Co above bcc.", "r²SCAN puts the magnetic metals Cr, Fe and Co too low in energy beside many of their compounds, so one that has been made can seem unstable, most of all where that element is among its competing phases.", "r²SCAN can give a metal moments that are too large, or that the real one lacks, and can choose the wrong order."], "caution": "The crystal's structure or ground state is in some doubt; see the notes after the results.", "structure": {"cell": {"a": 5.785}, "sites": [["Fe", "4a", 0, 0, 0], ["Fe", "8c", 0.25, 0.25, 0.25], ["Al", "4b", 0.5, 0.5, 0.5]], "relaxed_in": "r²SCAN", "starting_structure": "a calculated one from the Materials Project"}, "values": {"energy_to_exchange_two_nearby_atoms_eV": -0.26}, "ground_state": {"method": "r²SCAN", "program": "dft", "energy_above_hull_meV_per_atom": 46, "magnetic_order": "ferromagnetic"}, "notes_on_the_results": {"notes": ["The cheapest pair is Al–Fe2 (2.50 Å), whose exchange takes −0.26 eV. Since that is below zero, the crystal is lower with some atoms exchanged than in this order.", "The mean distance to the atoms that were nearest to each site goes from 2.50 to 2.43 Å with Fe on Al's site (7 Fe and 1 Al) and from 2.50 to 2.57 Å with Al on Fe2's site (5 Fe and 3 Al).", "The exchanged atoms' moments: Fe +2.7 μB, against +2.7 on its own site. Each is counted in a sphere whose size follows the atom's shortest bond, so part of a change can come from that. It changes the crystal's net moment by −0.21 μB.", "The swap is set against the supercell relaxed without it, which lies 0.19 eV under the undistorted crystal. A learned potential (PET-OMat) gave DFT its first guesses, and found no other low minimum by pushing the atoms around this pair, leaving aside any in which it goes back. Also relaxed: Al–Fe1 (2.89 Å), 0.25 eV higher. That comparison is only on the relaxation's coarser k-points.", "The remaining notes are on the crystal's structure and ground state.", "The crystal lies 46 meV per atom above another structure of this formula, one from our own calculations in space group R-3m."]}, "run_times": {"this_property": ["The learned potential PET-OMat, relaxations of a supercell with an antisite pair (64 atoms, 2 defect positions): 15 s on 16 vCPUs (Intel Xeon).", "r²SCAN relaxation in a fixed cell, 3 runs (64 atoms, 3×3×3 k-mesh, spin-polarised): from 76 s (4 steps) to 2.4 min (8 steps) on 16 vCPUs (AMD EPYC), summing to 5.5 min.", "r²SCAN single point, with its SCF unconverged (64 atoms, 3×3×3 k-mesh, spin-polarised): 14 min on 16 vCPUs (AMD EPYC).", "r²SCAN single point (64 atoms, 3×3×3 k-mesh, spin-polarised): 14 min on 32 vCPUs (AMD EPYC).", "r²SCAN single point, 3 runs (64 atoms, spin-polarised): from 89 s (3×3×3 k-mesh) to 4.8 min (6×6×6 k-mesh) on 16 vCPUs (AMD EPYC), summing to 11 min.", "r²SCAN single point, 2 runs (4 atoms, spin-polarised): 7 s (432 k-points) and 10 s (3,456 k-points) on 4 vCPUs (AMD EPYC).", "Together these used 16 vCPU-hours.", "Its runs, timed or not, include those on the perfect crystal."]}}